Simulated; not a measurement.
{"formula": "Ni2ScTe3", "space_group": "P2_1/m", "property": "Bader charges", "method": {"name": "r²SCAN+rVV10, with Bader's analysis of the density", "program": "our DFT code", "known_error": "In our tests on over 100 crystals, our DFT code's and VASP's mean charges of an element differed by 0.01 e in the median, and by about 0.3 e at most, in perchlorates, where our DFT code's match a calculation with all the electrons."}, "notes": ["Sites are numbered by element in the order of the structure's list, and are given only where an element's atoms differ by 0.05 e or more.", "A Bader charge is not an oxidation state: in a salt it's usually smaller, and in an alloy it also counts how the atoms share the space.", "Our own script averages the atoms' charges, and gives any maximum of the density on a bond between two like atoms of a non-metal or metalloid to those atoms.", "Electrons between the atoms, as in an electride, count as an atom's unless the density has a maximum there.", "The values leave out spin–orbit coupling.", "The remaining notes are on the crystal's structure and ground state.", "r²SCAN+rVV10 can give a metal moments that are too large, or that the real one lacks, and can choose the wrong order."], "structure": {"cell": {"a": 7.209, "b": 3.972, "c": 10.261, "beta": 102.54}, "sites": [["Ni", "2e", 0.0402, 0.25, 0.4259], ["Ni", "2e", 0.5827, 0.25, 0.0873], ["Sc", "2e", 0.2067, 0.25, 0.6929], ["Te", "2e", 0.5901, 0.25, 0.8448], ["Te", "2e", 0.7416, 0.25, 0.5214], ["Te", "2e", 0.9481, 0.25, 0.1659]], "relaxed_in": "r²SCAN+rVV10", "starting_structure": "a calculated one from the Alexandria database"}, "values": {"mean_charges_e": {"Ni": -0.09, "Sc": 1.6, "Te": -0.47}, "charges_of_unlike_sites_e": {"Ni1": -0.23, "Ni2": 0.06, "Te1": -0.37, "Te2": -0.45, "Te3": -0.6}, "mean_basin_volumes_Å3": {"Ni": 14.1, "Sc": 11.3, "Te": 34.6}}, "ground_state": {"method": "r²SCAN+rVV10", "program": "our DFT code", "energy_above_hull_meV_per_atom": 100, "magnetic_order": "antiferromagnetic"}, "run_times": {"this_property": ["Our DFT code, r²SCAN+rVV10 single point with Bader charges (24 atoms, 168 k-points, spin-polarised): 1.9 min on 16 vCPUs (AMD EPYC)."]}}